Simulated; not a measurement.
{"step": "TiI4* + H* → TiI3* + HI*", "face": "Al₃Ti(110)", "about": "Part of a network of reactions for the thermal atomic layer deposition of Al3Ti on itself. The slab was cut from the crystal at rev-vdW-DF2's lattice (a = 3.833, c = 8.610 Å), and is 8.1 Å thick, with its lowest 57% of atoms held and Al outermost. In rev-vdW-DF2 it had the lowest surface energy of 23 endings of 9 low-index faces that aren't polar, each in its smallest cell, at chemical potentials midway between those of the film's equilibria with its two neighbouring solids. In rev-vdW-DF2's tests of this slab with Cl, CO and an adatom, a finer k-mesh than the energies' moved an energy of adsorption by up to 0.03 eV (1.9%), a wider cell (where the site was the same) by 0.007 eV (0.5%), and more held layers by 0.07 eV (4.5%), where the percentages are of those energies' mean size.", "method": "Plane-wave PAW DFT in our DFT code. rev-vdW-DF2 made the structures and vibrations, from starts that learned potentials proposed, and r²SCAN+rVV10, optB88-vdW and RPBE are single points on those structures. optB88-vdW is close kin to rev-vdW-DF2, so their agreement shows little, and RPBE has no dispersion, so it binds large fragments too weakly. A star marks what is adsorbed. Each fragment is alone in its cell on a clean face, where a film that grows is crowded and rough. Energies are electronic, with no zero-point energy unless they say so. The slab is Al66Ti18, with its lowest 48 atoms held, in a cell of 1.40 nm² by 25 Å, with a dipole correction. Its k-mesh is 2×2 shifted for structures and 3×3 shifted for energies, which are extrapolated from a Gaussian smearing of 0.2 eV. Each energy had a search for lower electronic states. rev-vdW-DF2's also tested for a magnet, and the other methods have spin only where it found one. Wavenumbers are with the slab held still, so by the reduced mass the stretch of a bond to one of its atoms is too low, by up to about half where that atom is much the lighter. Reactants and products are each at their lowest found, and apart, from runs that aren't among those timed here. For a metal complex that any cycle doses, a whole silane, H2, O2, O3 and N2O, that is only among the forms in which it lands from the gas. Atoms count as bonded within 1.22 times the sum of their covalent radii plus 0.1 Å, and hollows of different stacking aren't told apart.", "search": "The learned potential PET-MAD began 36 scans and 80 guesses with the bonds half made, and refined the lowest. Another learned potential climbed from 32 copies of the lowest tops. DFT tried 1 of the lowest paths, and a lower one may exist. Moves between sites and conformers are taken to be faster than the step. One calculator jumped between all these structures, which is the likely cause of any warning on its trajectory's energy.", "known_errors": ["Against 15 barriers of small molecules on Ru, Rh, Ir and NiAl, derived from measurements (three are those of functionals that match molecular beams, one of them RPBE), the mean absolute error was 0.41 eV (46% of the mean size) in rev-vdW-DF2, 0.50 (55%) in r²SCAN+rVV10, 0.35 (39%) in optB88-vdW and 0.16 (18%) in RPBE. On average rev-vdW-DF2 put the 7 from the gas 0.56 eV (77%) too low, the 5 splittings on the surface 0.29 eV (31%) too low and the 3 recombinations 0.28 eV (22%) too high. In rev-vdW-DF2, 29 differences between them of over 0.2 eV (0.87 on average) were 58% off, and 86% had the right sign. So rev-vdW-DF2 missed our pass mark (0.2 eV and 25%, with differences under 50% off and 85% right in sign). RPBE met it. Trends between faces are barely tested. No measured case had a halogen, a precursor or a large ligand, or was on Mo or a silicide.", "In all 26 whole reactions that were checked against tabulated enthalpies (of metal halides, carbonyls and RuO₄), all four methods put the way from the gaseous precursor to the film too far uphill, by a mean 1.6 to 1.9 eV a molecule (47% to 57% of the mean size). Their spread doesn't show this error, and how it's shared among the steps is unknown.", "A random 162 steps were searched again on PET-MAD alone, about three times as hard and from another seed. In rev-vdW-DF2 its top was over 0.1 eV lower (about 14% of a typical barrier) in 24, and that much higher in 11. Only 10 of the lower ones were converged saddles that lead to the products, and those were at most 0.5 eV lower.", "As a test of the program alone, VASP made r²SCAN+rVV10 single points on the same structures for 1099 steps of smaller fragments without spin. Its barriers differed from our DFT code's by a mean 0.004 eV (0.6% of their mean size), and by at most 0.03."], "outcome": "On the lowest proposed path DFT couldn't converge this step's saddle, so the barrier is only an estimate, which may be too high or too low. The top is no stationary point: DFT relaxed it with its reacting coordinates held where PET-MAD's path was highest, and with springs on any other bond within the adsorbate that was about to part. ", "reaction_energy_eV": {"rev-vdW-DF2": 1.34, "r²SCAN+rVV10": 1.5, "optB88-vdW": 1.36, "RPBE": 1.06, "range": "0.44 eV, 33% of their mean size (0.16 eV without RPBE)", "signs": "agree"}, "in_rev-vdW-DF2": {"apart": {"TiI4*": "Ti to 4 Al and 1 Ti; I to 1 Al (×4)", "H*": "H to 2 Al and 1 Ti", "TiI3*": "Ti to 4 Al and 1 Ti; I to 1 Al (×2); I to 2 Al", "HI*": "no bond to the slab"}, "at_the_top": {"bonds_to_the_slab_Å": {"Ti1–Al(s)": [2.7, 2.75, 2.85, 3.0, 3.13], "I2–Al(s)": [2.82], "I3–Al(s)": [2.91, 3.02], "I5–Al(s)": [2.95]}, "own_bonds_Å": {"Ti1–I2": 2.79, "Ti1–I3": 2.92, "Ti1–I5": 2.7, "I4–H6": 1.62}, "bader_charge_e": -0.76, "bader_charges_e": {"Ti1": 1.1, "I2": -0.61, "I3": -0.6, "I4": 0.0, "I5": -0.57, "H6": -0.09}, "work_function_eV": {"clean": 4.3, "with_it": 4.58}, "moment_of_the_cell_μB": 0.79, "largest_move_of_a_slab_atom_Å": 0.15, "wavenumbers_cm-1": "310i 219i 16 19 20 27 34 37 46 51 56 68 76 94 150 217 222 2057"}}, "doubts": ["Some of these results are doubtful; see the notes after them."], "notes_on_the_results": {"doubts": ["TiI4* has a moment in r²SCAN+rVV10 that differs from rev-vdW-DF2's by over 2 μB, so that energy may include the slab's own magnetism."]}, "run_times": ["a search for a fragment's poses with the learned potential PET-MAD (89 atoms): 531 s on 16 vCPUs (AMD EPYC).", "a search for a step's saddles with the learned potential PET-MAD (90 atoms): 2,501 s on 16 vCPUs (AMD EPYC).", "rev-vdW-DF2 search for a saddle and its ends in our DFT code, with the learned potential PET-MAD choosing the steps (90 atoms): 4,072 s on 16 vCPUs (AMD EPYC).", "rev-vdW-DF2 relaxation of a slab in our DFT code (84 atoms): 22 s on 16 vCPUs (AMD EPYC).", "rev-vdW-DF2 single point on a slab in our DFT code, with a search for lower electronic states, 3 runs (84 to 90 atoms): 16 to 413 s each on 16 vCPUs (AMD EPYC, Intel Xeon).", "r²SCAN+rVV10 single point on a slab in our DFT code, with a search for lower electronic states, 2 runs (84 to 90 atoms): 87 to 957 s each on 16 vCPUs (AMD EPYC).", "optB88-vdW single point on a slab in our DFT code, with a search for lower electronic states, 2 runs (84 to 90 atoms): 23 to 249 s each on 16 vCPUs (AMD EPYC).", "RPBE single point on a slab in our DFT code, with a search for lower electronic states, 2 runs (84 to 90 atoms): 21 to 137 s each on 16 vCPUs (AMD EPYC).", "searches for saddles and their ends with a learned potential, and not DFT (90 atoms): 31 s on one shared H100.", "rev-vdW-DF2 force constants of an adsorbate by finite differences in our DFT code (90 atoms): 716 s on 16 vCPUs (Intel Xeon)."]}